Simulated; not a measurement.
{"formula": "RbCdCo2Br8", "space_group": "R-3", "property": "band gap", "method": {"name": "HSE06, without phonons or spin–orbit coupling", "program": "dft", "known_error": "In our tests on 44 magnetic insulators of 3d metals, HSE06 missed the measured gap, mostly an edge of absorption, by 0.7 eV on average, and was usually too wide."}, "notes": ["Whether the gap is direct is judged in the zone of the magnetic cell, which is twice as large as the crystal's primitive cell and folds its bands.", "HSE06 can hold up moments and open a false gap in a compound that is really a metal, as many with one d electron or a mixed valence are.", "The remaining notes are on the crystal's structure and ground state.", "r²SCAN+U+rVV10 can choose the wrong magnetic order, or give one to a crystal that really has none."], "caution": "The crystal's structure or ground state is in some doubt; see the notes after the results.", "values": {"band_gap_eV": 0.17, "gap_type": "indirect", "least_direct_gap_eV": 0.22, "sizes_of_the_largest_moments_within_atomic_spheres_μB": {"Co": 2.68, "Br": 0.2}}, "structure": {"cell": {"a": 6.651, "c": 27.951}, "sites": [["Rb", "3a", 0, 0, 0], ["Cd", "3b", 0, 0, 0.5], ["Co", "6c", 0, 0, 0.2492], ["Br", "6c", 0, 0, 0.3339], ["Br", "18f", -0.0033, 0.3157, 0.8904]], "relaxed_in": "r²SCAN+U+rVV10 (U = 2.3 eV on Co)", "starting_structure": "a calculated one from the Alexandria database"}, "ground_state": {"method": "r²SCAN+U+rVV10", "program": "dft", "energy_above_hull_meV_per_atom": 103, "band_gap_eV": 0.0, "magnetic_order": "antiferromagnetic"}, "notes_on_the_results": {"notes": ["The remaining notes are on the crystal's structure and ground state.", "The ground state's Fermi level lies about 0.1 eV below a gap of about 2.7 eV, with 2 holes between them for every 24 atoms.", "The crystal comes out as a metal with its U, which suits insulators: a U favours moments, and an order of charges or orbitals that would open a gap can be missed."]}, "run_times": {"this_property": ["HSE06 single point with band energies, 6 runs (24 atoms, 12 k-points, spin-polarised): from 90 s (bands at 8 k-points) to 3.9 min (bands at 17 k-points) on 32 vCPUs (Intel Xeon), summing to 17 min.", "PBEsol+U single point, 2 runs (24 atoms, 6 k-points, spin-polarised): 22 to 32 s each on 4 vCPUs (Intel Xeon).", "PBEsol+U search for the lowest filling of the orbitals (24 atoms, 6 k-points, spin-polarised, light settings): 2.8 min on 4 vCPUs (Intel Xeon).", "Together these used 9.3 vCPU-hours."]}}